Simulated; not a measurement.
{"formula": "Bi4Ti3O12", "space_group": "I4/mmm", "property": "surface energy and band edges", "of": {"face": "(1 0 5)", "terminations": ["half a plane of O, with TiO at 0.26 Å beneath it as cut", "half a plane of O, with Bi at 0.25 Å beneath it as cut"]}, "method": {"name": "r²SCAN on a slab", "program": "dft"}, "notes": ["The cut leaves half of one plane on each side, and a face that ends in a whole plane can have very different values.", "The slab's two sides differ, so its energy and stress are their means, and any pair of numbers is in the order of the terminations.", "The slab is bare and stoichiometric. A learned potential (PET-OMat) chose its cut.", "The values leave out spin–orbit coupling.", "The remaining notes are on the crystal's structure and ground state.", "The gap in r²SCAN is typically 20 to 30% too narrow, by our tests.", "With spin–orbit coupling a gap in r²SCAN is usually too narrow, so it needn't be nearer the real one than the gap without."], "caution": "Some of these results are doubtful; see the notes after them.", "values": {"mean_surface_energy_J_per_m2": null, "ionisation_energy_eV": null, "electron_affinity_eV": null}, "structure": {"cell": {"a": 3.811, "c": 32.764}, "sites": [["Bi", "4e", 0, 0, 0.2886], ["Bi", "4e", 0, 0, 0.4332], ["Ti", "2a", 0, 0, 0], ["Ti", "4e", 0, 0, 0.128], ["O", "4c", 0, 0.5, 0], ["O", "4d", 0, 0.5, 0.25], ["O", "4e", 0, 0, 0.0598], ["O", "4e", 0, 0, 0.1822], ["O", "8g", 0, 0.5, 0.1156]], "relaxed_in": "r²SCAN", "starting_structure": "a calculated one from the Materials Project", "slab": {"atoms": 114, "thickness_A": 19.8, "surface_cell": {"a": 3.81, "b": 19.05, "gamma": 95.7}}}, "ground_state": {"method": "r²SCAN", "program": "dft", "energy_above_hull_meV_per_atom": 58, "magnetic_order": "none"}, "notes_on_the_results": {"notes": ["As cut, the slab has an electric field inside, from a polar cut or from charge that passes between its sides, and it wasn't relaxed. Another termination of this face needn't have one. Such a field tilts a slab's levels, and makes its energy depend on its thickness. So its figures are unreliable, and none is given as a value.", "The cut breaks 13.8 Bi–O (2.29 to 2.70 Å) and 5.5 Ti–O (1.91 to 1.96 Å) bonds per nm², besides 8.3 Bi–O (2.86 to 2.90 Å) contacts, for the two new faces together.", "The remaining notes are on the crystal's structure and ground state.", "The crystal lies 58 meV per atom above another structure of this formula, one from the Materials Project in space group Pc."], "on_the_method": {"known_error": "None applies, since it gives no value."}}, "run_times": {"this_property": ["The learned potential PET-OMat, first guess at the structure, which DFT may not use (19 atoms): 10 s on 4 vCPUs (AMD EPYC).", "The learned potential PET-OMat, screening and relaxations of candidate slabs, 4 runs: from 3.1 min (at most 128 atoms, 1 face) to 14 min (at most 128 atoms, 12 faces) on 16 vCPUs (AMD EPYC), summing to 25 min.", "r²SCAN relaxation in a fixed cell, 6 runs (cell with vacuum): from 70 s (114 atoms, 3 k-points, 8 steps) to 7.7 min (114 atoms, 12 k-points, 10 steps) on 16 vCPUs (AMD EPYC), summing to 25 min.", "r²SCAN single point, 16 runs: from 21 s (38 atoms, 42 k-points) to 13 min (114 atoms, 45 k-points, cell with vacuum) on 16 vCPUs (AMD EPYC), summing to 55 min.", "r²SCAN single point, 3 runs (19 atoms): from 19 s (54 k-points) to 44 s (192 k-points) on 4 vCPUs (AMD EPYC), summing to 93 s.", "r²SCAN single point with band energies, 3 runs (cell with vacuum): from 4.0 min (114 atoms, 16 k-points, bands at 14 k-points) to 9.8 min (190 atoms, 6 k-points, bands at 17 k-points) on 16 vCPUs (AMD EPYC), summing to 18 min.", "r²SCAN single point with band energies (19 atoms, 49 k-points, bands at 1 k-point): 8 s on 4 vCPUs (AMD EPYC).", "HSE06 single point with band energies (19 atoms, 49 k-points, bands at 5 k-points): 23 s on 16 vCPUs (Intel Xeon 6975P-C).", "Together these used 33 vCPU-hours.", "These runs were for 4 cuts of its faces together."]}}